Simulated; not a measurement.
{"formula": "Nb2O5", "space_group": "C2/m", "property": "lattice thermal conductivity", "of": {"temperature_K": 300}, "method": {"name": "the phonons' Boltzmann equation with three-phonon, four-phonon and isotope scattering, and wave-like tunnelling between branches, on forces from r²SCAN", "program": "The DFT code, phono3py 4.13 and FourPhonon 1.3, with our own scripts for the force constants", "known_error": "In our test of r²SCAN near 300 K on 44 crystals that are bonded in three dimensions, it lay typically 13% above single crystals' measured values and 50% above polycrystals', and one in ten was off by a factor of 2."}, "notes": ["The conductivity is a mean over directions, for the perfect lattice as it is at 0 K, whether or not that survives to this temperature.", "The force constants were fitted to the forces in 206 randomly displaced supercells, with Born charges found by perturbation theory with r²SCAN.", "The strongest bonds set the cubic forces' share, which says little of a loosely held atom.", "The carriers' medians are weighted by the heat that each mode carries, and that of the free path needn't be the product of the other two. These medians follow whichever modes still carry the heat, so more scattering can raise them.", "Branches are counted from the lowest at each wavevector.", "The phonons' mesh has 1,690 wavevectors, and a listed mode's share of the heat is that of all its equivalent wavevectors together. The modes nearest Γ also stand for the longer waves that the mesh misses, so their shares, and those of the lowest frequencies, depend on the mesh.", "Tunnelling between branches is in the conductivity, and is left out of the shares of the heat and of the medians. Tunnelling isn't calculated again for any figure in grains, with one isotope or without four-phonon scattering.", "The grains' walls are taken to scatter every phonon.", "Wavevectors q are in the reciprocal axes of the conventional cell.", "The remaining notes are on the crystal's structure and ground state.", "The gap in r²SCAN is typically 20 to 30% too narrow, by our tests."], "caution": "The crystal's structure or ground state is in some doubt; see the notes after the results.", "structure": {"cell": {"a": 12.895, "b": 3.824, "c": 3.983, "beta": 90.7}, "sites": [["Nb", "4i", 0.1463, 0, 0.0664], ["O", "2a", 0, 0, 0], ["O", "4i", 0.1487, 0, 0.512], ["O", "4i", 0.3152, 0, 0.996]], "relaxed_in": "r²SCAN", "starting_structure": "a calculated one from the Materials Project"}, "values": {"conductivity_W_per_m_K": 9.4, "conductivity_by_axis_W_per_m_K": {"a": 7.1, "b": 11, "c": 10}, "isotopically_pure_conductivity_W_per_m_K": 9.4, "conductivity_in_100_nm_grains_W_per_m_K": 6.8, "lattice_thermal_diffusivity_mm2_per_s": 4.2, "isochoric_heat_capacity_MJ_per_m3_K": 2.22, "heat_carriers": {"median_free_path_nm": 22, "median_speed_km_per_s": 3.3, "median_lifetime_ps": 6.1, "percent_of_heat_capacity_that_carries_half_the_heat": 2.2}, "frequency_below_which_heat_is_carried_cm-1": {"50%": 85, "90%": 327}, "percent_of_heat_by_frequency_cm-1": {"0 to 50": 25, "50 to 100": 33, "100 to 150": 14, "150 to 200": 7, "200 to 250": 6, "250 to 300": 3, "300 to 350": 3, "350 to 400": 2, "400 to 450": 2, "450 to 500": 1, "over 500": 5}, "percent_of_heat_by_branch": {"1": 28, "2": 27, "3": 15, "4": 3, "5": 3, "6": 4, "7 to 21": 19}, "modes_that_carry_the_most_heat": [{"branch": 2, "at": "q = (0, 1/13, 0)", "equivalent_wavevectors": 2, "frequency_cm-1": 21, "speed_km_per_s": 3.1, "lifetime_ps": 190, "percent_of_heat": 2.2}, {"branch": 2, "at": "q = (1/5, 0, 0)", "equivalent_wavevectors": 2, "frequency_cm-1": 19, "speed_km_per_s": 3.6, "lifetime_ps": 170, "percent_of_heat": 1.8}, {"branch": 1, "at": "q = (0, 0, 1/13)", "equivalent_wavevectors": 2, "frequency_cm-1": 21, "speed_km_per_s": 3.1, "lifetime_ps": 150, "percent_of_heat": 1.6}, {"branch": 2, "at": "q = (0, 0, 1/13)", "equivalent_wavevectors": 2, "frequency_cm-1": 22, "speed_km_per_s": 3.3, "lifetime_ps": 120, "percent_of_heat": 1.5}, {"branch": 1, "at": "q = (1/5, 1/13, 0)", "equivalent_wavevectors": 4, "frequency_cm-1": 28, "speed_km_per_s": 3.3, "lifetime_ps": 71, "percent_of_heat": 1.4}, {"branch": 1, "at": "q = (1/5, 0, 0)", "equivalent_wavevectors": 2, "frequency_cm-1": 12, "speed_km_per_s": 2.3, "lifetime_ps": 320, "percent_of_heat": 1.3}, {"branch": 1, "at": "q = (0, 1/13, 1/13)", "equivalent_wavevectors": 4, "frequency_cm-1": 28, "speed_km_per_s": 3.3, "lifetime_ps": 59, "percent_of_heat": 1.2}, {"branch": 3, "at": "q = (1/5, 1/13, 0)", "equivalent_wavevectors": 4, "frequency_cm-1": 63, "speed_km_per_s": 7.0, "lifetime_ps": 13, "percent_of_heat": 1.2}], "heat_capacity_weighted_anharmonic_linewidth_percent_of_frequency": 2.6, "cubic_forces_at_classical_thermal_displacements_percent_of_harmonic": 14, "four_phonon_percent_of_heat_carrying_phonons_scattering": 9, "tunnelling_percent_of_conductivity": 4}, "measured": ["Measured on Nb2O5 (amorphous): thermal conductivity 1.1 W/(m K) (film, 298 K, after heating to 500 C, picosecond thermoreflectance).", "Measured on Nb2O5 (amorphous): thermal conductivity 1 W/(m K) (film, 298 K, before heating, picosecond thermoreflectance)."], "ground_state": {"method": "r²SCAN", "program": "dft", "energy_above_hull_meV_per_atom": 8, "magnetic_order": "none"}, "notes_on_the_results": {"notes": ["The conductivity would be 12% higher without four-phonon scattering, and 2% lower in the relaxation-time approximation.", "Our own correction for the longest sound waves, which phono3py's mesh samples poorly, gives 9% of the conductivity.", "A separate calculation of its harmonic spectrum, by frozen waves, found no imaginary mode at its own wavevectors.", "The remaining notes are on the crystal's structure and ground state.", "The crystal lies 8 meV per atom above another structure of this formula, a measured one (COD 1528678) in space group C2/c."]}, "run_times": {"this_property": ["Drawing of randomly displaced supercells: 2 s on 4 vCPUs (AMD EPYC).", "r²SCAN single point, 192 runs: from 9 s (21 atoms, 12 k-points) to 38 s (35 atoms, 15 k-points) on 4 vCPUs (AMD EPYC), summing to 56 min.", "r²SCAN single point, 18 runs: from 7 s (28 atoms, 3×3×3 k-mesh) to 14 s (35 atoms, 24 k-points) on 16 vCPUs (AMD EPYC), summing to 2.8 min.", "r²SCAN DFPT permittivity and Born charges with their ground state (7 atoms, 100 k-points, 100-point k-mesh for the density and further k-points of its own for the field's response): 14 s on 16 vCPUs (AMD EPYC).", "phono3py and FourPhonon, phonon Boltzmann transport with three-phonon scattering and randomly sampled four-phonon processes, after a fit of force constants to given forces (7 atoms, 1,690 three-phonon q-points): 5.0 min on 16 vCPUs (AMD EPYC).", "Together these used 5.9 vCPU-hours."]}}